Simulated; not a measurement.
{"formula": "CsCdBi", "space_group": "P4/nmm", "property": "Bader charges", "method": {"name": "r²SCAN+rVV10, with Bader's analysis of the density", "program": "our DFT code", "known_error": "In our tests on over 100 crystals, our DFT code's and VASP's mean charges of an element differed by 0.01 e in the median, and by about 0.3 e at most, in perchlorates, where our DFT code's match a calculation with all the electrons."}, "notes": ["A Bader charge is not an oxidation state: in a salt it's usually smaller, and in an alloy it also counts how the atoms share the space.", "Our own script averages the atoms' charges, and gives any maximum of the density on a bond between two like atoms of a non-metal or metalloid to those atoms.", "Electrons between the atoms, as in an electride, count as an atom's unless the density has a maximum there.", "The values leave out spin–orbit coupling."], "values": {"mean_charges_e": {"Cs": 0.66, "Cd": 0.23, "Bi": -0.9}, "mean_basin_volumes_Å3": {"Cs": 41.8, "Cd": 25.1, "Bi": 46.4}}, "structure": {"origin_choice": 2, "cell": {"a": 5.041, "c": 8.94}, "sites": [["Cs", "2c", 0.25, 0.25, 0.3441], ["Cd", "2a", 0.75, 0.25, 0], ["Bi", "2c", 0.25, 0.25, 0.8086]], "relaxed_in": "r²SCAN+rVV10", "starting_structure": "a calculated one from the Open Quantum Materials Database"}, "ground_state": {"method": "r²SCAN+rVV10", "program": "our DFT code", "energy_above_hull_meV_per_atom": 0, "magnetic_order": "none"}, "notes_on_the_results": {"notes": ["The remaining notes are on the crystal's structure and ground state.", "An estimate puts this formula's other structure higher. It rests on a stored DFT result in our DFT code's r²SCAN, shifted by a fit to the scale of our DFT code's r²SCAN+rVV10. Only the shift depends on a structure that a learned potential relaxed.", "Spin–orbit coupling takes the ground state's density of states at the Fermi level from 0.12 to 0.09 per eV per atom."]}, "run_times": {"this_property": ["Our DFT code, r²SCAN+rVV10 single point with Bader charges (6 atoms, 384 k-points): 28 s on 4 vCPUs (Intel Xeon)."]}}